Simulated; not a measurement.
{"molecule": "W(C2Me2)(CO)4", "what": "The cross section and rate for the ionisation of (2-butyne)tetracarbonyltungsten by electrons, with its polarisability, in the gas", "formula": "C8H6O4W", "ligands": {"C2Me2": "2-butyne", "CO": "carbonyl"}, "about": "Each species is calculated as one molecule in vacuum, in its lowest form found. Molecules are chosen to fill series, and some have never been made.", "series": ["The ions of M(C2Me2)(CO)4, in the gas", "The ions of W(CO)4L (L neutral), in the gas"], "method": {"structure": "The lowest form found of the neutral, a singlet, from starts that the learned potential OrbMol-v2 proposed. It was relaxed in ωB97X-D3(BJ), in PySCF.", "cross_section": "The binary-encounter-Bethe (BEB) model of Kim and Rudd (Phys. Rev. A 50, 3954), a formula with no fitted constant, on the binding and kinetic energies of Hartree–Fock orbitals from PySCF 2.15.1. Those are in def2-TZVP. The level with the largest share (99%) of the orbital that ωB97X-D3(BJ)'s ion lacks is moved to ωB97M-V's vertical ionisation energy, as is any that lies above that, and the others keep Hartree–Fock's energies, which are often too deep. The rates depend strongly on those levels, so they're rougher than the peak. It's the total over all the ions that a collision gives, but leaves out excitation followed by autoionisation. Orbitals of like energies are listed together. Atoms beyond Ne have that basis uncontracted, and SBKJC core potentials, after Huo and Kim (Chem. Phys. Lett. 319, 576). Ionisation from those cores is left out.", "on_G₀W₀'s_levels": "The same sum, on ωB97X-D3(BJ)'s orbitals in that basis, with their binding energies from PySCF's G₀W₀ (density-fitted, by analytic continuation), and with no level moved. Each estimates a band of the photoelectron spectrum, without spin–orbit coupling, though beyond about 20 eV a real band often breaks up into satellites. Levels that DFT puts deeper than 40 eV only keep DFT's energies, and are marked so. A level's make-up is Löwdin's, in the free atoms' orbitals.", "dipole_and_polarisability": "ωB97M-V without its VV10 term, in PySCF, with all electrons in x2c-TZVPPall and diffuse functions. The polarisability is the electronic part alone, from the dipole in small static fields."}, "checks_against_measurements": ["On 1 measured peak cross section of a transition metal's compound, BEB on Hartree–Fock's levels is off by 0.30 Å² (2.0%), but that is too few to judge. BEB on G₀W₀'s levels is off by 9.7%.", "The rates, and the cross sections away from the peak, aren't checked.", "On 23 measured first photoelectron bands of transition metals' compounds (mostly closed shells), G₀W₀ is off by a mean of 0.25 eV (2.6%) and at most 0.7 eV, which passes the limit of 5% that was set beforehand. Their deeper levels aren't checked.", "On 16 measured polarisabilities (of hydrides, halides, three metallocenes and OsO4), ωB97M-V is off by a mean of 0.31 Å³ (3.6%), which passes the limit of 6% that was set beforehand, as do its trends. It had no case like this one, so this counts as unchecked."], "vertical_ionisation_energy_eV": {"ωB97M-V": 7.44, "PBE0-D3(BJ)": 7.59, "r²SCAN-D4": 7.61, "B2GP-PLYP-D3(BJ)": 7.62}, "Hartree–Fock_orbitals_[binding_eV,kinetic_eV,electrons]": [[7.8, 36.9, 2, "moved to the ionisation energy"], [8.7, 40.3, 2], [10.1, 38.5, 2], [10.8, 28.5, 2], [11.6, 38.3, 2], [15.6, 29.4, 2], [15.7, 26.0, 2], [16.2, 26.7, 2], [16.2, 52.2, 2], [16.3, 38.4, 2], [16.4, 31.2, 2], [17.0, 52.8, 6], [17.3, 49.8, 6], [17.8, 49.3, 8], [18.6, 37.4, 2], [19.3, 51.1, 2], [21.8, 68.9, 6], [22.7, 58.2, 2], [25.2, 39.1, 2], [27.3, 36.1, 2], [29.7, 41.0, 2], [40.9, 77.3, 8], [53.3, 48.9, 6], [93.3, 36.4, 2], [308.0, 436.1, 16], [561.9, 794.4, 8]], "BEB_cross_section_Å²": {"8 eV": 0.135, "10 eV": 0.845, "12 eV": 2.01, "15 eV": 3.88, "20 eV": 7.87, "30 eV": 15.4, "50 eV": 22.3, "70 eV": 24.2, "100 eV": 24.1, "200 eV": 19.9, "500 eV": 12.1, "1000 eV": 7.42}, "its_peak": {"eV": 82, "Å²": 24.4}, "BEB_rate_coefficient_for_Maxwellian_electrons_m³_per_s": {"kT = 2 eV": {"value": 1.1e-15, "with_the_methods'_highest_and_lowest_ionisation_energies": [1e-15, 1.1e-15]}, "kT = 3 eV": {"value": 6.3e-15, "with_the_methods'_highest_and_lowest_ionisation_energies": [6e-15, 6.3e-15]}, "kT = 5 eV": {"value": 3.3e-14, "with_the_methods'_highest_and_lowest_ionisation_energies": [3.2e-14, 3.3e-14]}, "kT = 10 eV": {"value": 1.6e-13, "with_the_methods'_highest_and_lowest_ionisation_energies": [1.6e-13, 1.6e-13]}}, "on_G₀W₀'s_levels": {"G₀W₀_levels_[binding_eV,kinetic_eV,electrons,make-up]": [[7.4, 40.8, 2, "43% W 5d, 26% C 2p"], [8.0, 43.4, 2, "62% W 5d, 24% O 2p"], [9.3, 40.8, 2, "45% W 5d, 37% C 2p"], [10.4, 30.7, 2, "77% C 2p"], [10.4, 39.4, 2, "69% C 2p"], [14.1, 44.1, 2, "37% C 2p, 21% C 2s"], [14.4, 45.6, 2, "51% C 2p"], [14.6, 39.8, 4, "46% C 2p"], [14.7, 26.7, 2, "61% C 2p, 35% H 1s"], [15.0, 34.3, 2, "55% C 2p, 22% H 1s"], [15.0, 42.8, 4, "44% C 2p, 26% O 2p"], [15.1, 51.7, 6, "59% O 2p, 32% C 2p"], [15.3, 52.2, 2, "57% O 2p, 33% C 2p"], [15.9, 50.5, 8, "56% O 2p, 34% C 2p"], [16.5, 53.7, 2, "44% O 2p, 25% C 2p"], [16.6, 38.3, 2, "51% C 2p"], [18.3, 67.8, 4, "48% O 2p, 22% C 2s"], [18.8, 69.9, 2, "54% O 2p, 20% O 2s"], [19.1, 55.0, 2, "30% C 2s, 26% O 2p"], [22.0, 40.2, 2, "37% C 2s, 35% C 2p"], [23.8, 37.1, 2, "54% C 2s, 27% H 1s"], [25.2, 41.7, 2, "72% C 2s"], [33.9, 78.3, 4, "57% O 2s"], [34.7, 78.7, 4, "57% O 2s"], [48.0, 49.2, 6, "96% W 5p", "DFT's"], [83.6, 37.0, 2, "93% W 5s", "DFT's"], [281.7, 435.4, 16, "99% C 1s", "DFT's"], [525.1, 793.7, 8, "100% O 1s", "DFT's"]], "BEB_cross_section_Å²": {"8 eV": 0.13, "10 eV": 1.06, "12 eV": 2.48, "15 eV": 4.57, "20 eV": 10.4, "30 eV": 19.2, "50 eV": 26.6, "70 eV": 28.5, "100 eV": 28.2, "200 eV": 22.9, "500 eV": 13.8, "1000 eV": 8.43}, "its_peak": {"eV": 78, "Å²": 28.6}, "BEB_rate_coefficient_for_Maxwellian_electrons_m³_per_s": {"kT = 2 eV": 1.3e-15, "kT = 3 eV": 7.8e-15, "kT = 5 eV": 4.2e-14, "kT = 10 eV": 2e-13}, "agreement": "Its first level, at 7.42 eV, is within 1% of ωB97M-V's vertical ionisation energy without its spin–orbit shift. Its peak is 17% above that on Hartree–Fock's levels, and its rate at kT = 3 eV is 25% above theirs."}, "in_ωB97M-V": {"dipole_moment_D": 3.53, "mean_polarisability_Å³": 23.7}, "atoms_in_ωB97X-D3(BJ)_Å": "W 0.000 0.000 0.000; C -0.170 -1.287 3.172; C 0.199 -1.142 1.736; C 0.890 -1.718 0.783; C 1.761 -2.896 0.511; H -1.264 -1.358 3.281; H 0.152 -0.402 3.742; H 0.286 -2.182 3.623; H 1.328 -3.516 -0.289; H 1.893 -3.522 1.408; H 2.752 -2.567 0.163; C 0.892 1.755 -0.417; O 1.483 2.728 -0.576; C -1.163 1.129 1.278; O -1.802 1.737 2.002; C 0.989 -0.669 -1.684; O 1.544 -1.056 -2.602; C -1.598 0.104 -1.218; O -2.541 0.060 -1.874", "run_times": ["ωB97X-D3(BJ) relaxations of a neutral species, with its vibrations, and its single points in four functionals and with spin–orbit coupling, and its ions at that structure, its Hartree–Fock orbitals and its dipole in small fields, in PySCF (19 atoms): 1,920 s on 16 vCPUs (AMD EPYC).", "ωB97X-D3(BJ) single points of a neutral and its cation, with the neutral's Hartree–Fock orbitals and G0W0 levels, in PySCF (19 atoms): 588 s on 16 vCPUs (AMD EPYC)."]}